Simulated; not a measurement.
{"material": "amorphous SiO₂/largely crystalline HfO₂ with an oxide layer of 50% Y and 50% Zr", "family": "dipole layers between amorphous silica and largely crystalline hafnia", "design": {"dopant": "Y", "codopant": "Zr", "share": 50}, "added_cations_1e14_per_cm2": {"Y": 3.63, "Zr": 3.63}, "method": "Learned potentials made this structure. NEP89 quenched the two films, and PET-MAD relaxed them, and then, with every mass set to 25 u, melted the middle of the stack at 5000 K, held it at 3200 K for 4.5 ps, cooled it to 1400 K in 9 ps and then to 100 K, and relaxed it. r²SCAN at 500 eV (PAW, Γ point, dipole correction) then relaxed it for up to 12 steps, towards 0.12 eV/Å. Atoms tagged 0 stayed where the potentials put them, and those tagged 2 moved as one body. The undoped stacks' and crystalline oxides' values were calculated beforehand in the DFT code, with the same PAW files. A threshold shift is the vacuum step of a blank, which is the same stack with a layer of HfO₂, less this stack's.", "check_against_measurements": "This method missed its check: for six elements, differences between mean shifts were 0.32 V off, where 0.25 was allowed and predicting no change gives 0.44. That supports a large change's direction, and not its size. The other quantities are unchecked. Measured with Y alone, in other stacks: −0.14 V for 0.1 nm of its oxide, and −0.22 V for 0.7 nm (Zheng et al., IEEE Transactions on Electron Devices, 2022). No measured shift was compared for Zr.", "limits": "There is no silicon channel, gate metal or fixed charge, and the layer was put at the interface by hand. The potentials have no explicit long-range electrostatics. PET-MAD's energies favour large dipoles more than r²SCAN's do, so it probably exaggerates differences between layers. The slab's free faces can set its gap. The melt's height is fixed by an assumed volume for each oxide, which the added thickness mostly repeats.", "note": "This is one small glass. Its step scatters from glass to glass by 0.6 to 1.2 V, depending on the layer, so only the mean of many is a prediction. A state's shares are as the DFT code divides it among the atoms, and another division would give other shares.", "zero_of_the_shifts": "The blank only adds HfO₂ to HfO₂, which should shift nothing, yet its vacuum step lies 0.26 ± 0.05 V from that of the stack with no layer, for an unknown cause. So the zero of these shifts is unsure by about that much, and those from the blank were mostly more negative than the measured ones.", "threshold_shift_of_all_cells_V": {"mean": -0.286, "standard_error": 0.068, "cells": 128, "mean_from_the_stack_with_no_layer": -0.021}, "r2SCAN": {"vacuum_step_hafnia_less_silica_eV": -1.254, "slab_gap_eV": 4.359, "highest_filled_state_shares": {"O": 0.95, "Si": 0.0, "Hf": 0.04, "Y": 0.0, "Zr": 0.0}, "lowest_empty_state_shares": {"O": 0.42, "Si": 0.0, "Hf": 0.3, "Y": 0.01, "Zr": 0.27}, "threshold_shift_V": -0.169, "largest_force_left_eV_per_angstrom": 0.083, "dopants": {"Y": {"effective_coordination_number": 4.97, "oxygen_bond_angstrom": 2.24, "share_of_its_oxygens_on_Si": 0.4, "share_of_its_oxygens_on_Hf": 0.45}, "Zr": {"effective_coordination_number": 4.97, "oxygen_bond_angstrom": 2.053, "share_of_its_oxygens_on_Si": 0.32, "share_of_its_oxygens_on_Hf": 0.47}}, "Si_O_Si_bridges": 42, "oxygens_on_one_Si": 12, "O_O_bonds": 0}, "structure_from_the_learned_potentials": {"cell_angstrom": [10.5, 10.5, 29.0], "elements": "O O Si O O O O O O Si Si O Si Si Si O O O Si O O O Si O O O Si Si O O Si O O O Si O Si O O Si O O O O O Si O Si O Si Si O O Si Si Si O O O O O Si O O O O Si Si O O O O Hf Hf O Hf O O Hf O Hf O O Hf Hf O Hf O Hf O O O O O O Hf O O O O O Hf O Hf O O Hf Hf O O Hf O O O O O O O O O Hf O O O O Hf O O Hf Hf Hf O O Hf O Hf Hf O O O O O Hf O O O Y Zr Y O Y O O Zr O O O Zr O O O Zr O O O Y", "tags": "1000010001111101010001000001111010010001110111011001110010010001001010101112121211112221212222111111221111212121222121221211221211112222222211221111111111111111111111", "positions_angstrom": [[5.475, 4.317, 10.093], [2.27, 1.735, 8.318], [4.449, 5.534, 6.12], [8.019, 7.15, 5.128], [8.524, 3.012, 6.352], [0.597, 6.622, 10.99], [5.318, 6.712, 5.379], [0.569, 9.319, 8.568], [6.514, 10.289, 7.618], [2.672, 0.724, 9.573], [3.671, 6.217, 11.605], [5.884, 8.531, 9.67], [0.319, 1.069, 11.644], [1.694, 10.0, 16.493], [6.81, 8.898, 8.435], [9.019, 4.377, 11.199], [5.598, 1.404, 5.755], [8.338, 9.044, 9.069], [6.651, 0.181, 6.02], [6.735, 7.722, 7.326], [9.37, 0.597, 7.771], [4.072, 0.855, 13.389], [8.494, 4.187, 7.465], [1.124, 5.967, 8.243], [9.398, 8.479, 6.819], [2.342, 7.92, 7.097], [1.857, 1.486, 6.73], [9.953, 3.548, 10.116], [3.851, 1.275, 10.522], [8.474, 6.309, 13.132], [8.408, 4.752, 12.684], [7.057, 4.287, 8.165], [5.588, 2.397, 11.961], [2.818, 5.676, 6.026], [5.484, 4.293, 8.51], [9.858, 10.412, 12.172], [4.62, 2.615, 6.253], [8.17, 0.663, 5.583], [8.886, 5.684, 7.049], [5.75, 8.624, 11.278], [4.783, 3.08, 17.806], [6.944, 8.076, 12.191], [1.88, 10.378, 6.498], [4.233, 4.807, 12.144], [9.966, 2.042, 10.632], [1.378, 5.719, 9.834], [4.791, 5.529, 7.716], [5.539, 3.969, 11.668], [3.146, 6.617, 16.353], [1.972, 9.331, 7.732], [1.638, 6.504, 6.777], [0.948, 4.199, 10.15], [2.763, 0.788, 16.59], [0.926, 6.478, 12.622], [9.27, 1.555, 6.448], [6.573, 7.714, 5.706], [0.713, 4.994, 13.172], [0.367, 1.914, 6.171], [4.869, 4.063, 5.52], [5.532, 10.174, 11.638], [4.868, 2.918, 7.854], [9.285, 6.987, 6.166], [3.149, 9.836, 8.724], [6.771, 4.617, 12.486], [9.59, 3.572, 8.493], [6.321, 9.27, 5.233], [4.677, 1.034, 11.92], [9.541, 9.507, 8.075], [1.482, 0.468, 10.641], [3.066, 2.214, 5.933], [2.943, 5.994, 10.18], [0.346, 6.641, 5.775], [4.865, 4.339, 19.689], [8.305, 4.296, 19.715], [10.195, 8.478, 19.504], [3.11, 0.728, 22.335], [6.667, 8.465, 20.067], [8.36, 9.819, 21.856], [3.168, 7.125, 18.426], [6.608, 7.414, 23.87], [10.269, 2.131, 17.853], [8.16, 5.749, 18.305], [10.019, 5.693, 20.133], [6.59, 1.676, 18.2], [10.109, 5.975, 22.346], [3.106, 4.601, 23.82], [8.363, 3.311, 23.443], [7.959, 8.52, 14.708], [4.861, 8.562, 23.44], [6.538, 5.727, 20.22], [1.361, 7.091, 22.054], [4.858, 1.846, 22.049], [4.86, 7.094, 22.052], [3.108, 9.852, 23.803], [9.911, 5.96, 16.446], [8.447, 9.732, 19.733], [4.895, 5.746, 18.165], [10.066, 0.341, 20.337], [6.606, 0.767, 16.306], [2.59, 6.694, 12.76], [10.108, 7.414, 23.869], [3.11, 5.974, 22.346], [3.133, 0.506, 20.175], [1.419, 4.452, 19.679], [4.83, 0.57, 18.297], [10.059, 3.234, 19.556], [6.609, 5.978, 22.343], [3.087, 1.791, 18.476], [10.114, 2.161, 23.863], [5.128, 8.582, 14.723], [8.36, 8.565, 23.441], [8.559, 0.679, 18.204], [8.365, 4.57, 21.863], [1.364, 1.845, 22.044], [1.355, 9.817, 21.856], [8.163, 8.37, 17.923], [6.612, 9.857, 23.812], [3.073, 8.492, 19.936], [4.865, 9.818, 21.857], [10.114, 4.603, 23.821], [1.322, 9.734, 19.743], [3.11, 2.158, 23.87], [6.596, 3.174, 19.744], [3.172, 3.232, 19.973], [4.855, 4.567, 21.864], [4.859, 3.31, 23.445], [0.123, 10.388, 16.259], [6.61, 4.604, 23.814], [8.675, 4.53, 16.029], [4.859, 9.644, 19.744], [6.565, 7.104, 18.644], [3.188, 5.753, 20.124], [8.358, 7.094, 22.052], [10.112, 0.726, 22.336], [6.61, 2.164, 23.866], [1.36, 8.561, 23.441], [6.61, 0.728, 22.338], [3.112, 7.411, 23.872], [10.109, 9.855, 23.811], [8.361, 1.845, 22.05], [1.2, 0.833, 18.524], [1.591, 3.253, 18.028], [1.362, 3.31, 23.442], [1.36, 4.566, 21.861], [0.405, 7.702, 13.461], [2.497, 9.271, 15.247], [9.083, 8.56, 12.77], [0.959, 3.362, 14.298], [4.346, 4.737, 16.049], [2.699, 3.716, 15.07], [8.422, 9.908, 16.287], [4.806, 6.087, 14.345], [6.977, 5.566, 15.65], [6.662, 7.003, 14.176], [4.566, 7.551, 11.615], [10.272, 2.981, 16.015], [1.365, 6.087, 18.422], [9.95, 6.813, 18.302], [0.913, 1.953, 12.894], [6.682, 0.488, 20.038], [1.838, 8.892, 17.744], [3.402, 7.55, 14.637], [8.2, 3.22, 17.639], [4.944, 8.286, 18.156], [8.889, 3.914, 14.013], [4.565, 0.158, 15.335]]}, "structure_after_r2SCAN": {"cell_angstrom": [10.5, 10.5, 29.0], "elements": "O O Si O O O O O O Si Si O Si Si Si O O O Si O O O Si O O O Si Si O O Si O O O Si O Si O O Si O O O O O Si O Si O Si Si O O Si Si Si O O O O O Si O O O O Si Si O O O O Hf Hf O Hf O O Hf O Hf O O Hf Hf O Hf O Hf O O O O O O Hf O O O O O Hf O Hf O O Hf Hf O O Hf O O O O O O O O O Hf O O O O Hf O O Hf Hf Hf O O Hf O Hf Hf O O O O O Hf O O O Y Zr Y O Y O O Zr O O O Zr O O O Zr O O O Y", "tags": "1000010001111101010001000001111010010001110111011001110010010001001010101112121211112221212222111111221111212121222121221211221211112222222211221111111111111111111111", "positions_angstrom": [[5.415, 4.433, 10.064], [2.27, 1.735, 8.318], [4.449, 5.534, 6.12], [8.019, 7.15, 5.128], [8.524, 3.012, 6.352], [0.561, 6.567, 10.93], [5.318, 6.712, 5.379], [0.569, 9.319, 8.568], [6.514, 10.289, 7.618], [2.707, 0.728, 9.546], [3.669, 6.095, 11.579], [5.768, 8.544, 9.566], [0.402, 1.074, 11.61], [1.765, 10.199, 15.98], [6.81, 8.898, 8.435], [8.974, 4.347, 11.064], [5.598, 1.404, 5.755], [8.337, 9.039, 9.09], [6.651, 0.181, 6.02], [6.735, 7.722, 7.326], [9.37, 0.597, 7.771], [4.146, 1.099, 13.256], [8.494, 4.187, 7.465], [1.124, 5.967, 8.243], [9.398, 8.479, 6.819], [2.342, 7.92, 7.097], [1.857, 1.486, 6.73], [9.975, 3.508, 10.081], [3.909, 1.336, 10.418], [8.541, 6.304, 12.932], [8.34, 4.753, 12.511], [7.057, 4.287, 8.165], [5.779, 2.369, 11.732], [2.818, 5.676, 6.026], [5.484, 4.293, 8.51], [9.924, 10.449, 12.168], [4.62, 2.615, 6.253], [8.17, 0.663, 5.583], [8.886, 5.684, 7.049], [5.659, 8.585, 11.165], [4.924, 3.271, 17.352], [6.949, 8.012, 11.906], [1.88, 10.378, 6.498], [4.144, 4.629, 12.104], [10.02, 2.003, 10.589], [1.386, 5.667, 9.81], [4.791, 5.529, 7.716], [5.528, 3.943, 11.584], [3.257, 6.8, 15.895], [1.972, 9.331, 7.732], [1.638, 6.504, 6.777], [0.972, 4.146, 10.132], [2.775, 1.024, 16.076], [0.885, 6.422, 12.573], [9.27, 1.555, 6.448], [6.573, 7.714, 5.706], [0.631, 4.947, 13.135], [0.367, 1.914, 6.171], [4.869, 4.063, 5.52], [5.433, 10.114, 11.593], [4.868, 2.918, 7.854], [9.285, 6.987, 6.166], [3.149, 9.836, 8.724], [6.708, 4.731, 12.322], [9.59, 3.572, 8.493], [6.321, 9.27, 5.233], [4.75, 1.084, 11.793], [9.541, 9.507, 8.075], [1.552, 0.427, 10.631], [3.066, 2.214, 5.933], [2.95, 5.909, 10.144], [0.346, 6.641, 5.775], [4.957, 4.537, 19.191], [8.364, 4.519, 19.218], [10.277, 8.699, 18.989], [3.192, 0.952, 21.785], [6.758, 8.674, 19.496], [8.441, 10.043, 21.306], [3.256, 7.318, 17.927], [6.69, 7.638, 23.32], [10.306, 2.263, 17.547], [8.267, 5.94, 17.773], [10.101, 5.93, 19.591], [6.666, 1.893, 17.723], [10.191, 6.199, 21.796], [3.187, 4.825, 23.27], [8.445, 3.534, 22.893], [8.094, 8.682, 14.256], [4.943, 8.786, 22.89], [6.644, 5.952, 19.674], [1.443, 7.315, 21.504], [4.94, 2.07, 21.499], [4.942, 7.317, 21.502], [3.189, 10.075, 23.253], [10.02, 6.103, 15.949], [8.537, 9.909, 19.178], [4.985, 5.954, 17.681], [10.132, 0.594, 19.766], [6.749, 1.035, 15.819], [2.546, 6.568, 12.678], [10.19, 7.637, 23.319], [3.192, 6.198, 21.796], [3.254, 0.727, 19.628], [1.493, 4.686, 19.161], [4.888, 0.732, 17.669], [10.129, 3.461, 19.144], [6.69, 6.202, 21.793], [3.162, 2.022, 17.964], [10.195, 2.385, 23.313], [5.275, 8.745, 14.44], [8.442, 8.789, 22.891], [8.632, 0.85, 17.684], [8.446, 4.794, 21.313], [1.446, 2.069, 21.494], [1.437, 10.041, 21.306], [8.27, 8.569, 17.362], [6.694, 10.081, 23.262], [3.169, 8.707, 19.424], [4.947, 10.042, 21.307], [10.196, 4.827, 23.27], [1.414, 9.916, 19.215], [3.191, 2.382, 23.32], [6.667, 3.378, 19.31], [3.263, 3.451, 19.461], [4.937, 4.791, 21.314], [4.941, 3.534, 22.894], [0.207, 10.568, 15.761], [6.692, 4.828, 23.264], [8.728, 4.682, 15.678], [4.942, 9.851, 19.187], [6.662, 7.308, 18.074], [3.266, 5.968, 19.604], [8.44, 7.318, 21.502], [10.193, 0.95, 21.786], [6.691, 2.388, 23.316], [1.442, 8.785, 22.891], [6.691, 0.952, 21.788], [3.194, 7.635, 23.322], [10.191, 10.079, 23.261], [8.443, 2.069, 21.5], [1.313, 1.018, 18.039], [1.642, 3.442, 17.581], [1.444, 3.534, 22.892], [1.442, 4.79, 21.311], [0.403, 7.726, 13.299], [2.584, 9.459, 14.768], [9.168, 8.513, 12.324], [1.22, 3.354, 14.198], [4.595, 4.95, 15.621], [2.963, 3.807, 14.833], [8.547, 10.189, 15.684], [4.916, 6.285, 13.901], [6.976, 5.738, 15.408], [6.764, 7.157, 13.906], [4.473, 7.518, 11.538], [10.325, 3.119, 15.718], [1.451, 6.314, 17.906], [10.035, 7.03, 17.745], [1.064, 1.971, 12.79], [6.728, 0.695, 19.489], [1.928, 9.1, 17.239], [3.518, 7.766, 14.233], [8.236, 3.398, 17.266], [5.025, 8.495, 17.609], [8.66, 3.863, 13.815], [4.716, 0.301, 15.142]]}, "run_times": ["melt and quench of 2 cells with the learned potential PET-MAD, 64 runs (166 atoms): 2,063 to 6,118 s each on 4 vCPUs (AMD EPYC, Intel Xeon).", "r²SCAN relaxation, 128 runs (166 atoms): 125 to 1,102 s each on 16 vCPUs (AMD EPYC, Intel Xeon).", "HSE06 single point, 4 runs (166 atoms): 423 to 1,475 s each on 16 vCPUs (AMD EPYC, Intel Xeon)."]}